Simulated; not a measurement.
{"series": "interstitial O in a stack of SiO₂ on Si(110), by its depth at interface 1, Si(110) under SiO₂", "what_changes": "its depth, and with it the local bonds and strain, and the potential of any built-in field, which in a glass is an accident of this small cell", "about": "These values are gathered from the members' own records, and the series may have further members that aren't given here. A pair of members is compared in the methods that have both. The methods disagree on it if two put it in opposite orders, each by more than any stated margin, and it's otherwise too close to tell if one is within that margin. Signs are counted likewise. A percentage is null where the mean size is within the margin. Agreement between methods doesn't show that they're right.", "quantities": [{"quantity": "the formation energy of charge 0, in eV, with atoms exchanged with their elements", "methods_and_checks": ["Plane-wave PAW DFT, with waves that fade out about a cutoff of 510 eV and end at 561, the one k-point (¼, ¼, ¼) and 0.01 eV of Gaussian smearing. The meta-GGA r²SCAN and the screened hybrid HSE06 each relaxed all the atoms, at a fixed lattice. Each cell is a periodic stack of 200 to 350 atoms or so, and a charge's images are corrected for in a model of layered dielectrics. Each charge has the lowest form that a search found near that site with the charge kept at the defect. Where a level lies outside the stack's gap, one of its charges is only metastable, and may lie several eV over a form that gives its carrier to the bands. A layer's band edges are calculated apart, in the same functional on a k-mesh, and lined up by the potential at its inner atoms. They are the bulk material's, and lack a thin layer's confinement, though a monolayer's are those of the lone sheet. A crystal's have r²SCAN's shift from spin–orbit coupling, which nothing else has, and a glass's lie in the tails of its bands. Against 10 measured levels of dangling bonds at Si and SiC under SiO₂, HSE06 was 0.58 eV off on average (28% of the gap). That failed our check, as it did no better between like cases than predicting no change. On Si its +1/0 levels were on average 0.31 eV too low (28%), and its 0/−1 levels 0.13 eV too high (12%). On SiC those of a C adatom over a second-layer C, which may not be the measured centre, were 2.01 eV too high (62%). Against 46 measured levels of main-group defects in bulk crystals, placed in the middle of such stacks' channels, HSE06 gave a value for 43, and was 0.13 eV off on average (7% of the gap). That missed our marks, but beat predicting no change between like cases. Against 24 measured levels of transition metals placed likewise, HSE06 was 0.18 eV off on average (13% of the gap). That passed our check. Against 9 measured levels in insulators, which are less surely assigned, HSE06 gave a value for 7, and was 0.54 eV off on average (8% of the insulator's calculated gap), mostly too low. That missed our marks, but beat predicting no change between like cases. Against 36 measured valence offsets at insulators, HSE06 was 0.73 eV off on average (36% of their size), mostly too low. That missed our marks, but beat predicting no change between like cases. HSE06's isotropic hyperfine couplings were a median of 22% from 9 measured ones. That missed our marks, but beat predicting no change between like cases."], "members": [{"member": "7.9 Å into the Si from interface 1, Si(110) under SiO₂ (started beside Si64)", "HSE06": -2.59, "HISS": -2.84, "r²SCAN": -2.77}, {"member": "2.0 Å into the Si from interface 1, Si(110) under SiO₂ (started beside Si101)"}, {"member": "1.7 Å into the Si from interface 1, Si(110) under SiO₂ (started beside O177)", "note": "In HSE06's charge −1 and −2 the defect's rebonding has left Si107 short of a bond, about 5 Å away and 2.9 Å into the Si from interface 1, Si(110) under SiO₂. In charge −1 an unpaired electron is centred there. A carrier on such an atom counts as staying at the defect, but the place given and the model of the images don't follow it there. In HSE06's charge 0 the added atom has displaced one of the stack's own, which leaves O197 as the interstitial. "}, {"member": "0.7 Å into the Si from interface 1, Si(110) under SiO₂ (started beside O176)", "HSE06": -2.92, "r²SCAN": -3.1}, {"member": "0.3 Å into the Si from interface 1, Si(110) under SiO₂ (started beside Si112)", "HISS": -4.23, "r²SCAN": -4.12}, {"member": "0.3 Å into the amorphous SiO₂ from interface 1, Si(110) under SiO₂ (started beside O161)", "note": "In HSE06's charge 0 the added atom has pushed one of the stack's own over 2 Å away. The place given is the added atom's, and the trap may lie several Å from it.", "HISS": -3.67, "r²SCAN": -3.54}, {"member": "3.2 Å into the amorphous SiO₂ from interface 1, Si(110) under SiO₂ (started beside O209)", "note": "In HSE06's charge −1 and −2 the defect's rebonding has left Si113 short of a bond, about 5 Å away and 1.0 Å into the Si from interface 1, Si(110) under SiO₂. In charge −1 an unpaired electron is centred there. A carrier on such an atom counts as staying at the defect, but the place given doesn't follow it there. In HSE06's charge −2 one of the stack's own H atoms has left its bond (O128–H129), which makes another defect. Its energy and levels include that reaction.", "HSE06": -2.14, "HISS": -2.31, "r²SCAN": -2.42}]}, {"quantity": "the level 0/−2, in eV over the valence edge of Si", "methods_and_checks": ["Plane-wave PAW DFT, with waves that fade out about a cutoff of 510 eV and end at 561, the one k-point (¼, ¼, ¼) and 0.01 eV of Gaussian smearing. The meta-GGA r²SCAN and the screened hybrid HSE06 each relaxed all the atoms, at a fixed lattice. Each cell is a periodic stack of 200 to 350 atoms or so, and a charge's images are corrected for in a model of layered dielectrics. Each charge has the lowest form that a search found near that site with the charge kept at the defect. Where a level lies outside the stack's gap, one of its charges is only metastable, and may lie several eV over a form that gives its carrier to the bands. A layer's band edges are calculated apart, in the same functional on a k-mesh, and lined up by the potential at its inner atoms. They are the bulk material's, and lack a thin layer's confinement, though a monolayer's are those of the lone sheet. A crystal's have r²SCAN's shift from spin–orbit coupling, which nothing else has, and a glass's lie in the tails of its bands. Against 10 measured levels of dangling bonds at Si and SiC under SiO₂, HSE06 was 0.58 eV off on average (28% of the gap). That failed our check, as it did no better between like cases than predicting no change. On Si its +1/0 levels were on average 0.31 eV too low (28%), and its 0/−1 levels 0.13 eV too high (12%). On SiC those of a C adatom over a second-layer C, which may not be the measured centre, were 2.01 eV too high (62%). Against 46 measured levels of main-group defects in bulk crystals, placed in the middle of such stacks' channels, HSE06 gave a value for 43, and was 0.13 eV off on average (7% of the gap). That missed our marks, but beat predicting no change between like cases. Against 24 measured levels of transition metals placed likewise, HSE06 was 0.18 eV off on average (13% of the gap). That passed our check. Against 9 measured levels in insulators, which are less surely assigned, HSE06 gave a value for 7, and was 0.54 eV off on average (8% of the insulator's calculated gap), mostly too low. That missed our marks, but beat predicting no change between like cases. Against 36 measured valence offsets at insulators, HSE06 was 0.73 eV off on average (36% of their size), mostly too low. That missed our marks, but beat predicting no change between like cases. HSE06's isotropic hyperfine couplings were a median of 22% from 9 measured ones. That missed our marks, but beat predicting no change between like cases."], "members": [{"member": "in charge 0, 1.7 Å into the Si from interface 1, Si(110) under SiO₂; in charge −2, 1.1 Å into the amorphous SiO₂ from interface 1, Si(110) under SiO₂ (started beside O177)", "note": "In HSE06's charge −1 and −2 the defect's rebonding has left Si107 short of a bond, about 5 Å away and 2.9 Å into the Si from interface 1, Si(110) under SiO₂. In charge −1 an unpaired electron is centred there. A carrier on such an atom counts as staying at the defect, but the place given and the model of the images don't follow it there. In HSE06's charge 0 the added atom has displaced one of the stack's own, which leaves O197 as the interstitial. "}, {"member": "in charge 0, 3.2 Å into the amorphous SiO₂ from interface 1, Si(110) under SiO₂; in charge −2, 4.1 Å into the amorphous SiO₂ from interface 1, Si(110) under SiO₂ (started beside O209)", "note": "In HSE06's charge −1 and −2 the defect's rebonding has left Si113 short of a bond, about 5 Å away and 1.0 Å into the Si from interface 1, Si(110) under SiO₂. In charge −1 an unpaired electron is centred there. A carrier on such an atom counts as staying at the defect, but the place given doesn't follow it there. In HSE06's charge −2 one of the stack's own H atoms has left its bond (O128–H129), which makes another defect. Its energy and levels include that reaction."}]}, {"quantity": "the level 0/−1, in eV over the valence edge of Si", "methods_and_checks": ["Plane-wave PAW DFT, with waves that fade out about a cutoff of 510 eV and end at 561, the one k-point (¼, ¼, ¼) and 0.01 eV of Gaussian smearing. The meta-GGA r²SCAN and the screened hybrid HSE06 each relaxed all the atoms, at a fixed lattice. Each cell is a periodic stack of 200 to 350 atoms or so, and a charge's images are corrected for in a model of layered dielectrics. Each charge has the lowest form that a search found near that site with the charge kept at the defect. Where a level lies outside the stack's gap, one of its charges is only metastable, and may lie several eV over a form that gives its carrier to the bands. A layer's band edges are calculated apart, in the same functional on a k-mesh, and lined up by the potential at its inner atoms. They are the bulk material's, and lack a thin layer's confinement, though a monolayer's are those of the lone sheet. A crystal's have r²SCAN's shift from spin–orbit coupling, which nothing else has, and a glass's lie in the tails of its bands. Against 10 measured levels of dangling bonds at Si and SiC under SiO₂, HSE06 was 0.58 eV off on average (28% of the gap). That failed our check, as it did no better between like cases than predicting no change. On Si its +1/0 levels were on average 0.31 eV too low (28%), and its 0/−1 levels 0.13 eV too high (12%). On SiC those of a C adatom over a second-layer C, which may not be the measured centre, were 2.01 eV too high (62%). Against 46 measured levels of main-group defects in bulk crystals, placed in the middle of such stacks' channels, HSE06 gave a value for 43, and was 0.13 eV off on average (7% of the gap). That missed our marks, but beat predicting no change between like cases. Against 24 measured levels of transition metals placed likewise, HSE06 was 0.18 eV off on average (13% of the gap). That passed our check. Against 9 measured levels in insulators, which are less surely assigned, HSE06 gave a value for 7, and was 0.54 eV off on average (8% of the insulator's calculated gap), mostly too low. That missed our marks, but beat predicting no change between like cases. Against 36 measured valence offsets at insulators, HSE06 was 0.73 eV off on average (36% of their size), mostly too low. That missed our marks, but beat predicting no change between like cases. HSE06's isotropic hyperfine couplings were a median of 22% from 9 measured ones. That missed our marks, but beat predicting no change between like cases."], "members": [{"member": "in charge 0, 1.7 Å into the Si from interface 1, Si(110) under SiO₂; in charge −1, 1.2 Å into the amorphous SiO₂ from interface 1, Si(110) under SiO₂ (started beside O177)", "note": "In HSE06 these two charges are never the lowest together. In HSE06's charge −1 and −2 the defect's rebonding has left Si107 short of a bond, about 5 Å away and 2.9 Å into the Si from interface 1, Si(110) under SiO₂. In charge −1 an unpaired electron is centred there. A carrier on such an atom counts as staying at the defect, but the place given and the model of the images don't follow it there. In HSE06's charge 0 the added atom has displaced one of the stack's own, which leaves O197 as the interstitial. "}, {"member": "in charge 0, 3.2 Å into the amorphous SiO₂ from interface 1, Si(110) under SiO₂; in charge −1, 3.9 Å into the amorphous SiO₂ from interface 1, Si(110) under SiO₂ (started beside O209)", "note": "In HSE06 these two charges are never the lowest together. In HSE06's charge −1 and −2 the defect's rebonding has left Si113 short of a bond, about 5 Å away and 1.0 Å into the Si from interface 1, Si(110) under SiO₂. In charge −1 an unpaired electron is centred there. A carrier on such an atom counts as staying at the defect, but the place given doesn't follow it there. In HSE06's charge −2 one of the stack's own H atoms has left its bond (O128–H129), which makes another defect. Its energy and levels include that reaction."}]}, {"quantity": "the formation energy of charge −2, in eV, with atoms exchanged with their elements and the Fermi level at the valence edge of Si", "methods_and_checks": ["Plane-wave PAW DFT, with waves that fade out about a cutoff of 510 eV and end at 561, the one k-point (¼, ¼, ¼) and 0.01 eV of Gaussian smearing. The meta-GGA r²SCAN and the screened hybrid HSE06 each relaxed all the atoms, at a fixed lattice. Each cell is a periodic stack of 200 to 350 atoms or so, and a charge's images are corrected for in a model of layered dielectrics. Each charge has the lowest form that a search found near that site with the charge kept at the defect. Where a level lies outside the stack's gap, one of its charges is only metastable, and may lie several eV over a form that gives its carrier to the bands. A layer's band edges are calculated apart, in the same functional on a k-mesh, and lined up by the potential at its inner atoms. They are the bulk material's, and lack a thin layer's confinement, though a monolayer's are those of the lone sheet. A crystal's have r²SCAN's shift from spin–orbit coupling, which nothing else has, and a glass's lie in the tails of its bands. Against 10 measured levels of dangling bonds at Si and SiC under SiO₂, HSE06 was 0.58 eV off on average (28% of the gap). That failed our check, as it did no better between like cases than predicting no change. On Si its +1/0 levels were on average 0.31 eV too low (28%), and its 0/−1 levels 0.13 eV too high (12%). On SiC those of a C adatom over a second-layer C, which may not be the measured centre, were 2.01 eV too high (62%). Against 46 measured levels of main-group defects in bulk crystals, placed in the middle of such stacks' channels, HSE06 gave a value for 43, and was 0.13 eV off on average (7% of the gap). That missed our marks, but beat predicting no change between like cases. Against 24 measured levels of transition metals placed likewise, HSE06 was 0.18 eV off on average (13% of the gap). That passed our check. Against 9 measured levels in insulators, which are less surely assigned, HSE06 gave a value for 7, and was 0.54 eV off on average (8% of the insulator's calculated gap), mostly too low. That missed our marks, but beat predicting no change between like cases. Against 36 measured valence offsets at insulators, HSE06 was 0.73 eV off on average (36% of their size), mostly too low. That missed our marks, but beat predicting no change between like cases. HSE06's isotropic hyperfine couplings were a median of 22% from 9 measured ones. That missed our marks, but beat predicting no change between like cases."], "members": [{"member": "1.1 Å into the amorphous SiO₂ from interface 1, Si(110) under SiO₂ (started beside O177)", "note": "In HSE06's charge −1 and −2 the defect's rebonding has left Si107 short of a bond, about 5 Å away and 2.9 Å into the Si from interface 1, Si(110) under SiO₂. In charge −1 an unpaired electron is centred there. A carrier on such an atom counts as staying at the defect, but the place given and the model of the images don't follow it there. In HSE06's charge 0 the added atom has displaced one of the stack's own, which leaves O197 as the interstitial. ", "HSE06": 1.65, "HISS": 2.2, "r²SCAN": 0.84}, {"member": "4.1 Å into the amorphous SiO₂ from interface 1, Si(110) under SiO₂ (started beside O209)", "note": "In HSE06's charge −1 and −2 the defect's rebonding has left Si113 short of a bond, about 5 Å away and 1.0 Å into the Si from interface 1, Si(110) under SiO₂. In charge −1 an unpaired electron is centred there. A carrier on such an atom counts as staying at the defect, but the place given doesn't follow it there. In HSE06's charge −2 one of the stack's own H atoms has left its bond (O128–H129), which makes another defect. Its energy and levels include that reaction.", "r²SCAN": 0.4}]}, {"quantity": "the level −1/−2, in eV over the valence edge of Si", "methods_and_checks": ["Plane-wave PAW DFT, with waves that fade out about a cutoff of 510 eV and end at 561, the one k-point (¼, ¼, ¼) and 0.01 eV of Gaussian smearing. The meta-GGA r²SCAN and the screened hybrid HSE06 each relaxed all the atoms, at a fixed lattice. Each cell is a periodic stack of 200 to 350 atoms or so, and a charge's images are corrected for in a model of layered dielectrics. Each charge has the lowest form that a search found near that site with the charge kept at the defect. Where a level lies outside the stack's gap, one of its charges is only metastable, and may lie several eV over a form that gives its carrier to the bands. A layer's band edges are calculated apart, in the same functional on a k-mesh, and lined up by the potential at its inner atoms. They are the bulk material's, and lack a thin layer's confinement, though a monolayer's are those of the lone sheet. A crystal's have r²SCAN's shift from spin–orbit coupling, which nothing else has, and a glass's lie in the tails of its bands. Against 10 measured levels of dangling bonds at Si and SiC under SiO₂, HSE06 was 0.58 eV off on average (28% of the gap). That failed our check, as it did no better between like cases than predicting no change. On Si its +1/0 levels were on average 0.31 eV too low (28%), and its 0/−1 levels 0.13 eV too high (12%). On SiC those of a C adatom over a second-layer C, which may not be the measured centre, were 2.01 eV too high (62%). Against 46 measured levels of main-group defects in bulk crystals, placed in the middle of such stacks' channels, HSE06 gave a value for 43, and was 0.13 eV off on average (7% of the gap). That missed our marks, but beat predicting no change between like cases. Against 24 measured levels of transition metals placed likewise, HSE06 was 0.18 eV off on average (13% of the gap). That passed our check. Against 9 measured levels in insulators, which are less surely assigned, HSE06 gave a value for 7, and was 0.54 eV off on average (8% of the insulator's calculated gap), mostly too low. That missed our marks, but beat predicting no change between like cases. Against 36 measured valence offsets at insulators, HSE06 was 0.73 eV off on average (36% of their size), mostly too low. That missed our marks, but beat predicting no change between like cases. HSE06's isotropic hyperfine couplings were a median of 22% from 9 measured ones. That missed our marks, but beat predicting no change between like cases."], "members": [{"member": "in charge −1, 1.2 Å into the amorphous SiO₂ from interface 1, Si(110) under SiO₂; in charge −2, 1.1 Å into the amorphous SiO₂ from interface 1, Si(110) under SiO₂ (started beside O177)", "note": "In HSE06 these two charges are never the lowest together. In HSE06's charge −1 and −2 the defect's rebonding has left Si107 short of a bond, about 5 Å away and 2.9 Å into the Si from interface 1, Si(110) under SiO₂. In charge −1 an unpaired electron is centred there. A carrier on such an atom counts as staying at the defect, but the place given and the model of the images don't follow it there. In HSE06's charge 0 the added atom has displaced one of the stack's own, which leaves O197 as the interstitial. ", "HSE06": 0.95, "HISS": 1.3, "TASK": 0.81, "r²SCAN": 0.72}, {"member": "in charge −1, 3.9 Å into the amorphous SiO₂ from interface 1, Si(110) under SiO₂; in charge −2, 4.1 Å into the amorphous SiO₂ from interface 1, Si(110) under SiO₂ (started beside O209)", "note": "In HSE06 these two charges are never the lowest together. In HSE06's charge −1 and −2 the defect's rebonding has left Si113 short of a bond, about 5 Å away and 1.0 Å into the Si from interface 1, Si(110) under SiO₂. In charge −1 an unpaired electron is centred there. A carrier on such an atom counts as staying at the defect, but the place given doesn't follow it there. In HSE06's charge −2 one of the stack's own H atoms has left its bond (O128–H129), which makes another defect. Its energy and levels include that reaction.", "HSE06": 1.57, "HISS": 1.87, "TASK": 1.34, "r²SCAN": 1.32}], "agreement": {"margin": 0.05, "HISS against HSE06": {"on_each_member's_sign": {"agree": 2, "disagree": 0}, "on_each_pair's_order": {"agree": 1, "disagree": 0}, "mean_difference": 0.325, "mean_absolute_difference_as_percent_of_the_mean_size": 25.8, "mean_absolute_difference_in_changes_between_members_as_percent_of_their_mean_size": 8.1}, "TASK against HSE06": {"on_each_member's_sign": {"agree": 2, "disagree": 0}, "on_each_pair's_order": {"agree": 1, "disagree": 0}, "mean_difference": -0.185, "mean_absolute_difference_as_percent_of_the_mean_size": 14.7, "mean_absolute_difference_in_changes_between_members_as_percent_of_their_mean_size": 14.5}, "r²SCAN against HSE06": {"on_each_member's_sign": {"agree": 2, "disagree": 0}, "on_each_pair's_order": {"agree": 1, "disagree": 0}, "mean_absolute_difference_as_percent_of_the_mean_size": 19.0}}}, {"quantity": "the formation energy of charge −1, in eV, with atoms exchanged with their elements and the Fermi level at the valence edge of Si", "methods_and_checks": ["Plane-wave PAW DFT, with waves that fade out about a cutoff of 510 eV and end at 561, the one k-point (¼, ¼, ¼) and 0.01 eV of Gaussian smearing. The meta-GGA r²SCAN and the screened hybrid HSE06 each relaxed all the atoms, at a fixed lattice. Each cell is a periodic stack of 200 to 350 atoms or so, and a charge's images are corrected for in a model of layered dielectrics. Each charge has the lowest form that a search found near that site with the charge kept at the defect. Where a level lies outside the stack's gap, one of its charges is only metastable, and may lie several eV over a form that gives its carrier to the bands. A layer's band edges are calculated apart, in the same functional on a k-mesh, and lined up by the potential at its inner atoms. They are the bulk material's, and lack a thin layer's confinement, though a monolayer's are those of the lone sheet. A crystal's have r²SCAN's shift from spin–orbit coupling, which nothing else has, and a glass's lie in the tails of its bands. Against 10 measured levels of dangling bonds at Si and SiC under SiO₂, HSE06 was 0.58 eV off on average (28% of the gap). That failed our check, as it did no better between like cases than predicting no change. On Si its +1/0 levels were on average 0.31 eV too low (28%), and its 0/−1 levels 0.13 eV too high (12%). On SiC those of a C adatom over a second-layer C, which may not be the measured centre, were 2.01 eV too high (62%). Against 46 measured levels of main-group defects in bulk crystals, placed in the middle of such stacks' channels, HSE06 gave a value for 43, and was 0.13 eV off on average (7% of the gap). That missed our marks, but beat predicting no change between like cases. Against 24 measured levels of transition metals placed likewise, HSE06 was 0.18 eV off on average (13% of the gap). That passed our check. Against 9 measured levels in insulators, which are less surely assigned, HSE06 gave a value for 7, and was 0.54 eV off on average (8% of the insulator's calculated gap), mostly too low. That missed our marks, but beat predicting no change between like cases. Against 36 measured valence offsets at insulators, HSE06 was 0.73 eV off on average (36% of their size), mostly too low. That missed our marks, but beat predicting no change between like cases. HSE06's isotropic hyperfine couplings were a median of 22% from 9 measured ones. That missed our marks, but beat predicting no change between like cases."], "members": [{"member": "1.2 Å into the amorphous SiO₂ from interface 1, Si(110) under SiO₂ (started beside O177)", "note": "In HSE06's charge −1 and −2 the defect's rebonding has left Si107 short of a bond, about 5 Å away and 2.9 Å into the Si from interface 1, Si(110) under SiO₂. In charge −1 an unpaired electron is centred there. A carrier on such an atom counts as staying at the defect, but the place given and the model of the images don't follow it there. In HSE06's charge 0 the added atom has displaced one of the stack's own, which leaves O197 as the interstitial. ", "HSE06": 0.7, "HISS": 0.9, "r²SCAN": 0.12}, {"member": "3.9 Å into the amorphous SiO₂ from interface 1, Si(110) under SiO₂ (started beside O209)", "note": "In HSE06's charge −1 and −2 the defect's rebonding has left Si113 short of a bond, about 5 Å away and 1.0 Å into the Si from interface 1, Si(110) under SiO₂. In charge −1 an unpaired electron is centred there. A carrier on such an atom counts as staying at the defect, but the place given doesn't follow it there. In HSE06's charge −2 one of the stack's own H atoms has left its bond (O128–H129), which makes another defect. Its energy and levels include that reaction."}]}]}